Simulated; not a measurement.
{"formula": "GeS2", "space_group": "P2_1/c", "property": "relaxed structure and ground state", "method": {"name": "PBE0", "program": "dft", "in_general": "The crystal is relaxed with density functional theory in a plane-wave PAW code, using PBE0, a hybrid functional with a quarter of exact exchange, with spin. DFT starts from a learned potential's guess (PET-MAD or PET-OMat) where that lies near the starting structure, and from the starting structure too where the guess goes far. A few collinear magnetic orders are tried wherever a moment survives, and the relaxation keeps the starting symmetry unless such an order lowers it. All this is at 0 K, for perfectly ordered crystals, without zero-point energy, spin–orbit coupling, a Hubbard U or long-range dispersion forces. Here r²SCAN relaxes each crystal first and searches its magnetic orders. PBE0 then relaxes it again on a coarser k-mesh, and its energy is corrected to the usual mesh by the change that r²SCAN shows between the two. In HSE06, where we tested it, that leaves an error of about 2 meV per atom in an insulator, and up to 20 in a metal. Where both functionals give a crystal no moments and a gap of over 0.15 eV, and r²SCAN shows that the coarser mesh displaces its structure, that is corrected in the same way.", "caveats": ["PBE0 is meant for wide gaps. In our tests, those that it put under 5 eV were 0.5 eV too wide on average, though ZnO's and AgCl's were a little too narrow."]}, "caution": "Some of these results are doubtful; see the notes after them.", "values": {"volume_Å3_per_atom": 31.27, "density_g_per_cm3": 2.42, "formation_energy_eV_per_atom": -0.409, "band_gap_eV": 4.26, "least_direct_gap_eV": 4.26, "magnetic_order": "none"}, "structure": {"cell": {"a": 6.814, "b": 16.408, "c": 13.433, "beta": 91.85}, "sites": [["Ge", "4e", 0.1708, 0.1578, 0.2774], ["Ge", "4e", 0.1522, 0.689, 0.7794], ["Ge", "4e", 0.3484, 0.1529, 0.7207], ["Ge", "4e", 0.3283, 0.5006, 0.7205], ["S", "4e", 0.0923, 0.1702, 0.6164], ["S", "4e", 0.1474, 0.6858, 0.2174], ["S", "4e", 0.1518, 0.6023, 0.6529], ["S", "4e", 0.2246, 0.0451, 0.3661], ["S", "4e", 0.2737, 0.112, 0.1317], ["S", "4e", 0.3478, 0.241, 0.8458], ["S", "4e", 0.3535, 0.0284, 0.7848], ["S", "4e", 0.4076, 0.6708, 0.8838]], "relaxed_in": "PBE0", "starting_structure": "a measured one from the Crystallography Open Database", "before_relaxation": {"space_group": "P2_1/c", "cell": {"a": 6.72, "b": 16.101, "c": 11.436, "beta": 90.88}, "sites": [["Ge", "4e", 0.157, 0.1531, 0.2787], ["Ge", "4e", 0.1734, 0.6927, 0.7777], ["Ge", "4e", 0.3286, 0.1514, 0.7202], ["Ge", "4e", 0.3396, 0.5026, 0.7057], ["S", "4e", 0.0728, 0.1681, 0.6], ["S", "4e", 0.1687, 0.6773, 0.2141], ["S", "4e", 0.1767, 0.6091, 0.6236], ["S", "4e", 0.221, 0.037, 0.3774], ["S", "4e", 0.2708, 0.1126, 0.1067], ["S", "4e", 0.3274, 0.2436, 0.8631], ["S", "4e", 0.3339, 0.0255, 0.7989], ["S", "4e", 0.4211, 0.6684, 0.902]]}}, "measured": ["Measured at an unlisted temperature: a = 6.720 Å, b = 16.101 Å, c = 11.436 Å and β = 90.88° (Dittmar and Schäfer, Acta Crystallographica B 31, 2060, 1975; COD 2106673). The relaxed volume is 21.3% larger. In the measured cell, the relaxed fractional coordinates put the farthest atom 0.39 Å from its measured place."], "notes_on_the_results": {"notes": ["Relaxed GeS₂: space group P2_1/c, 48 atoms in the primitive cell, 31.27 Å³ per atom, 2.42 g/cm³", "Neighbours: Ge1, Ge2, Ge3 and Ge4 have 4 S at 2.22 to 2.23 Å [GeS₄ tetrahedron, angles 98 to 116°]. S1, S2, S3, S4, S5, S6, S7 and S8 have 2 Ge at 2.22 to 2.23 Å (82 to 102° apart). The shortest Ge–Ge distance is 2.92 Å.", "The strongest bonds, judged by their lengths, form layers, and the shortest contact between those is S–S at 4.07 Å.", "DFT ends in this structure both from the starting structure and from a learned potential's guess. Those two relaxations were in r²SCAN, from whose result PBE0 went on.", "Formation energy: −0.409 eV per atom, from Ge (space group Fd-3m) and orthorhombic S₈ (space group Fddd).", "Magnetism: no moments.", "r²SCAN had relaxed the crystal to 27.94 Å³ per atom.", "Band gap (PBE0): 4.26 eV, direct, at Γ. On this structure r²SCAN's gap is 2.78 eV, and direct. PBE0 is meant for wide gaps. In our tests, those that it put under 5 eV were 0.5 eV too wide on average, though ZnO's and AgCl's were a little too narrow."], "on_the_method": {"caveats": ["Its layers, chains or molecules are all but unbound in this functional, so its volume probably depends on where the relaxation stopped."]}}, "run_times": {"this_calculation": ["The learned potential PET-MAD, first guess at the structure, which DFT may not use (48 atoms): 14 s on 4 vCPUs (Intel Xeon).", "r²SCAN single point, 3 runs (48 atoms): from 17 s (8 k-points, spin-polarised) to 71 s (36 k-points) on 16 vCPUs, summing to 2.0 min.", "r²SCAN single point (48 atoms, 4 k-points): 21 s on 4 vCPUs (AMD EPYC).", "r²SCAN relaxation, 3 runs (48 atoms): from 29 s (36 k-points, 2 steps) to 46 s (6 k-points, 6 steps) on 16 vCPUs, summing to 1.8 min.", "PBE0 relaxation, 2 runs (48 atoms, 4 k-points): 53 s (2 steps) and 4.5 min (11 steps) on 32 vCPUs.", "r²SCAN single point with band energies, 2 runs (48 atoms, 8 k-points): 18 s (bands at 10 k-points) and 1.7 min (bands at 28 k-points) on 16 vCPUs.", "PBE0 single point with band energies (48 atoms, 4 k-points, bands at 1 k-point): 45 s on 32 vCPUs (AMD EPYC).", "Together these used 4.8 vCPU-hours."]}}